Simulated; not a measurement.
{"formula": "La2TiPt4Ge3", "space_group": "P-4m2", "property": "electric field gradients and quadrupole couplings", "method": {"name": "r²SCAN", "program": "our DFT code", "known_error": "In our tests on 74 crystals, none a known magnet or with a U, 83 quadrupole couplings lay typically 10% from the measured ones, but small ones can be far off, and in four salts with nearly degenerate d orbitals Fe's Mössbauer splittings were mostly 1.6 to 3 times too large."}, "notes": ["The gradients are for atoms at rest. Vzz is the tensor's principal value of largest size. A coupling is the size of eQVzz/h, for the isotope's tabulated quadrupole moment Q (Stone, IAEA, INDC(NDS)-0833, 2021). A site's number counts its element's sites in the structure's order. The gradients are calculated with harder PAW data than usual, which can change the gradients at elements other than Pt by about a tenth.", "Spin–orbit coupling is left out, which can move the gradients at and beside Pt. In our tests it moved some heavy elements' by next to nothing, and Bi's in Bi₂Se₃ by over half.", "The gradients are those of the magnetic state, whose order, uneven filling of the orbitals or slight distortion can give a site a gradient or an asymmetry that the structure's symmetry forbids. Where it makes a site's atoms differ, the largest is given. An NQR line leaves out the hyperfine field of that order, which would split it."], "caution": "Some of these results are doubtful; see the notes after them.", "structure": {"cell": {"a": 4.352, "c": 10.334}, "sites": [["La", "2g", 0, 0.5, 0.2538], ["Ti", "1a", 0, 0, 0], ["Pt", "1c", 0.5, 0.5, 0.5], ["Pt", "1d", 0, 0, 0.5], ["Pt", "2g", 0, 0.5, 0.8682], ["Ge", "1b", 0.5, 0.5, 0], ["Ge", "2g", 0, 0.5, 0.6289]], "relaxed_in": "r²SCAN", "starting_structure": "a calculated one from the Alexandria database"}, "values": {"sites": {"La": {"Vzz_1e21_V_per_m2": 6.14, "asymmetry": 0.23, "isotope": "139La", "quadrupole_coupling_size_MHz": 30.6, "highest_NQR_line_MHz": 6.52}, "Ti": {"Vzz_1e21_V_per_m2": 0.96, "asymmetry": 0.0, "isotope": "49Ti", "quadrupole_coupling_size_MHz": 5.73, "highest_NQR_line_MHz": 1.23}, "Ge1": {"Vzz_1e21_V_per_m2": 1.48, "asymmetry": 0.0, "isotope": "73Ge", "quadrupole_coupling_size_MHz": 7.02, "highest_NQR_line_MHz": 1.17}, "Ge2": {"Vzz_1e21_V_per_m2": -1.79, "asymmetry": 0.49, "isotope": "73Ge", "quadrupole_coupling_size_MHz": 8.47, "highest_NQR_line_MHz": 1.38}}}, "ground_state": {"method": "r²SCAN", "program": "our DFT code", "energy_above_hull_meV_per_atom": 58, "magnetic_order": "antiferromagnetic", "kind_of_order_is_decided_in_this_method": false}, "notes_on_the_results": {"notes": ["At Pt1, a coarser mesh of k-points changes the gradient by 15%.", "At Pt2, a coarser mesh of k-points changes the gradient by 15%.", "By Löwdin's projections, Pt1's d orbitals hold 9.00 electrons, and dxy + dx²−y² − (dxz + dyz)/2 − dz² is +0.01, with z along the axis of Vzz; Pt2's d orbitals hold 9.01 electrons, and dxy + dx²−y² − (dxz + dyz)/2 − dz² is 0.00, with z along the axis of Vzz; Pt3's d orbitals hold 8.91 electrons, and dxy + dx²−y² − (dxz + dyz)/2 − dz² is +0.03, with z along the axis of Vzz. These counts move charge from anions to cations, so they compare only between sites with like neighbours, and to about 0.03 electron. A positive imbalance makes Vzz more positive, but uneven p orbitals, which aren't counted, often outweigh it.", "The gradient at Pt1, Pt2 and Pt3 is what is left of large parts that cancel. In our repeats of gradients over 0.3 × 10²¹ V/m² that passed our other checks, our DFT code's and VASP's sizes differed by over a quarter at 3 of 36 sites of Pd and 12 of 55 of Pt.", "At La, Ti, Ge1 and Ge2, a coarser mesh of k-points may change the gradient by up to a quarter, or by 0.04 × 10²¹ V/m² where it is small.", "Where the asymmetry is near 1, Vzz's sign and axis say little.", "The remaining notes are on the crystal's structure and ground state.", "The magnetic order is undecided, since the lowest states are too close to rank with confidence. DFT often gives a metal weak moments that the real one lacks, so this one's may not be real."]}, "run_times": {"this_property": ["Our DFT code, r²SCAN single point with electric field gradients, 2 runs (20 atoms, spin-polarised, 800 eV cutoff): 3.4 min (256 k-points) and 7.0 min (484 k-points) on 16 vCPUs (AMD EPYC).", "Our DFT code, r²SCAN single point (20 atoms, 256 k-points, spin-polarised): 87 s on 16 vCPUs (AMD EPYC).", "Together these used 3.2 vCPU-hours."]}}